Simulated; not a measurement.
{"formula": "Mg3Ag3In2", "space_group": "Pmmn", "property": "plasma frequency and Fermi velocity", "method": {"name": "r²SCAN", "program": "The DFT code and BoltzTraP2 26.3.1", "known_error": "In our tests on 28 metals, its plasma frequencies missed the measured ones by 13% in the median and were mostly too high, most of all in the magnets Fe and FeSn, at 1.7 and 2.6 times the measured."}, "notes": ["BoltzTraP2 interpolated the bands from 2086 irreducible k-points. The sums over the Fermi surface are at 300 K, without spin–orbit coupling. The plasma frequency is Drude's, unscreened. All electrons are taken to have one mean free path λ, which isn't calculated. Correlations that make electrons heavier are left out."], "values": {"plasma_frequency_eV": 5.08, "rms_fermi_velocity_1e5_m_per_s": 9.48, "resistivity_times_mean_free_path_1e-16_ohm_m2": 18.8, "lowest_plasma_frequency_eV": 4.74, "highest_plasma_frequency_eV": 5.57, "resistivity_times_mean_free_path_along_best_axis_1e-16_ohm_m2": 16.3, "resistivity_times_mean_free_path_along_worst_axis_1e-16_ohm_m2": 21.3}, "structure": {"origin_choice": 2, "cell": {"a": 4.88, "b": 12.278, "c": 5.195}, "sites": [["Mg", "2a", 0.25, 0.25, 0.1613], ["Mg", "4e", 0.25, 0.6197, 0.6755], ["Ag", "2b", 0.25, 0.75, 0.147], ["Ag", "4e", 0.25, 0.0016, 0.1655], ["In", "4e", 0.25, 0.1231, 0.6709]], "relaxed_in": "r²SCAN", "starting_structure": "a calculated one from the Alexandria database"}, "ground_state": {"method": "r²SCAN", "program": "dft", "energy_above_hull_meV_per_atom": 37, "magnetic_order": "none"}, "notes_on_the_results": {"notes": ["The plasma frequency is 5.57 eV along a, 4.91 along c and 4.74 along b, with a root mean square of 5.08. On their own k-mesh, these sums have 0.21 states per eV and atom at the Fermi level.", "The resistivity times λ is 16.3 × 10⁻¹⁶ Ω m² along a, 19.4 along c and 21.3 along b, with a harmonic mean of 18.8."]}, "run_times": {"this_property": ["r²SCAN single point with band energies, 11 runs (16 atoms, 168 k-points): from 17 s (bands at 54 k-points) to 65 s (bands at 320 k-points) on 16 vCPUs (Intel Xeon), summing to 8.3 min.", "BoltzTraP2, band interpolation and Boltzmann transport, 5 runs (16 atoms): from 5 s (7 bands, 54 irreducible k-points) to 26 s (8 bands, 2,086 irreducible k-points) on 4 vCPUs (AMD EPYC), summing to 53 s.", "Together these used 2.3 vCPU-hours."]}}